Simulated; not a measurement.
{"series": "Adatoms on Co(0001) with Cu in a quarter of its top layer", "what_changes": "the adatom", "about": "These values are gathered from the members' own records, and the series may have further members that aren't given here. A pair of members is compared in the methods that have both. The methods disagree on it if two put it in opposite orders, each by more than any stated margin, and it's otherwise too close to tell if one is within that margin. Signs are counted likewise. A percentage is null where the mean size is within the margin. Agreement between methods doesn't show that they're right.", "quantities": [{"quantity": "barrier for hopping, in the easiest direction, in eV", "methods_and_checks": ["Plane-wave PAW in the DFT code. Sites and paths were searched on a learned potential that was corrected to each member's first method, and were converged in every semilocal one, while any hybrid's values are single points. A barrier for hopping is the highest saddle on the lowest route that was found from the adatom's lowest site to a copy of it, less that site's energy. On flat faces, mostly of metals, r²SCAN+rVV10's barriers have a median error of 26% against 87 measurements, which misses our mark of 20%. No strained, capped, alloyed or partly covered metal was among them."], "members": [{"member": "Co", "RPBE": 0.558, "r²SCAN+rVV10": 0.471}, {"member": "Cu", "RPBE": 0.209, "r²SCAN+rVV10": 0.208}, {"member": "Mo", "note": "Its own record lists a doubt.", "RPBE": 0.973, "r²SCAN+rVV10": 0.546}, {"member": "Ru", "RPBE": 0.607, "r²SCAN+rVV10": 0.626}], "agreement": {"margin": 0.02, "r²SCAN+rVV10 against RPBE": {"on_each_member's_sign": {"agree": 4, "disagree": 0}, "on_each_pair's_order": {"agree": 5, "disagree": 1}, "mean_difference": -0.124, "mean_absolute_difference_as_percent_of_the_mean_size": 22.8, "mean_absolute_difference_in_changes_between_members_as_percent_of_their_mean_size": 60.8}}}, {"quantity": "adsorption energy, in eV", "methods_and_checks": ["Plane-wave PAW in the DFT code. Sites and paths were searched on a learned potential that was corrected to each member's first method, and were converged in every semilocal one, while any hybrid's values are single points. An adsorption energy is from the clean slab and the free atom, and is negative where the atom binds. Against 26 measured adsorption energies of metal atoms, nearly all on metals, r²SCAN+rVV10's median error is 26% (0.53 eV; always guessing the measured median gives 15%), and it binds too strongly in 21. That misses our mark of 10%."], "members": [{"member": "Co", "RPBE": -3.394, "r²SCAN+rVV10": -3.906}, {"member": "Cu", "RPBE": -2.538, "r²SCAN+rVV10": -3.32}, {"member": "Mo", "note": "Its own record lists a doubt.", "RPBE": -3.505, "r²SCAN+rVV10": -3.277}, {"member": "Ru", "RPBE": -4.183, "r²SCAN+rVV10": -4.952}], "agreement": {"margin": 0.02, "r²SCAN+rVV10 against RPBE": {"on_each_member's_sign": {"agree": 4, "disagree": 0}, "on_each_pair's_order": {"agree": 4, "disagree": 2}, "mean_difference": -0.459, "mean_absolute_difference_as_percent_of_the_mean_size": 16.8, "mean_absolute_difference_in_changes_between_members_as_percent_of_their_mean_size": 65.1}}}]}